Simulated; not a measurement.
{"formula": "CrFe3Pd12", "space_group": "P4/mmm", "property": "relaxed structure and formation energy", "method": {"name": "r²SCAN", "program": "dft", "known_error": "On magnetic metals in our tests, it missed measured formation enthalpies by 0.08 eV per atom and volumes by 2% on average. Its competing phases and elements may have used any of our builds. Put on one zero, their energies agreed within 0.13 meV per atom in nine of ten, but about one magnetic run in fifty ended in another state."}, "notes": ["A learned potential took the relaxation's first steps, and DFT finished it. No distortion of lower symmetry was looked for, except any that an order of spins or orbitals brings, so the crystal may be unstable against one.", "The hull is built from a list of measured and predicted phases of these elements, in the same method. Most of those were relaxed by a learned potential and then loosely by DFT, which in a few left the potential's cell as it was.", "In our tests the cohesive energies of 22 transition metals missed by 0.4 eV per atom on average, and a compound carries its elements' errors in proportion.", "The states at the Fermi level are averaged over about 0.1 eV.", "A label such as Fe1 counts that element's sites, in the structure's order.", "Our list of phases has no other structure of this formula, so none was compared.", "r²SCAN puts the magnetic metals Cr, Fe and Co too low in energy beside many of their compounds, so one that has been made can seem unstable, most of all where that element is among its competing phases. In our tests, the formation energies of CoSb, Co₂P, Zr₂Co, HfCo₂, FeGe, FeSi and Cr₃Si lay about 0.1 to 0.2 eV per atom above measured ones, but those of Pt's alloys with Cr or Fe (CrPt₃, FePt, FePt₃ and Fe₃Pt) lay about as far below.", "r²SCAN can give a metal moments that are too large, or that the real one lacks, and can choose the wrong order."], "values": {"formation_energy_eV_per_atom": -0.147, "energy_above_hull_meV_per_atom": 11, "cohesive_energy_eV_per_atom": 4.32, "band_gap_eV": 0.0, "states_at_fermi_level_per_eV_per_atom": 0.67, "unenhanced_sommerfeld_coefficient_mJ_per_K2_per_mol_of_atoms": 1.57, "density_g_per_cm3": 10.72, "volume_Å3_per_atom": 14.49, "magnetic_order": "ferrimagnetic", "kind_of_order_is_decided_in_this_method": true, "net_moment_μB_per_formula_unit": 9.91, "dimensions_of_bonding": 3, "is_polar": false, "nearest_neighbours_Å": {"Fe–Pd": 2.69, "Pd–Pd": 2.71, "Cr–Pd": 2.74}, "neighbours": {"Cr": "12 Pd (4 at 2.74 and 8 at 2.78 Å) [cuboctahedron]", "Fe1 and Fe2": "12 Pd at 2.69 to 2.75 Å [cuboctahedron]", "Pd1": "4 Cr at 2.74 Å and 8 Pd at 2.78 Å [cuboctahedron]", "Pd2, Pd3 and Pd5": "8 Pd at 2.71 to 2.74 Å and 4 Fe at 2.72 to 2.75 Å [cuboctahedron]", "Pd4": "2 Fe at 2.69 Å, 8 Pd (2 at 2.71, 4 at 2.74 and 2 at 2.78 Å) and 2 Cr at 2.78 Å [cuboctahedron]"}, "shortest_distances_of_other_pairs_Å": {"Fe–Fe": 3.86, "Cr–Fe": 3.86, "Cr–Cr": 3.88}, "lowest_mixture_of_other_formulas": [{"formula": "Fe2Pd7", "space_group": "Fmmm", "share_of_atoms": 0.562, "formation_energy_eV_per_atom": -0.157, "structure_is_by_analogy": true}, {"formula": "CrPd3", "space_group": "Pm-3m", "share_of_atoms": 0.25, "formation_energy_eV_per_atom": -0.161, "structure_is_from": "the Materials Project"}, {"formula": "FePd2", "space_group": "I4/mmm", "share_of_atoms": 0.188, "formation_energy_eV_per_atom": -0.161, "structure_is_from": "Alexandria"}], "energy_above_that_mixture_meV_per_atom": 11}, "structure": {"cell": {"a": 3.875, "c": 15.443}, "sites": [["Cr", "1a", 0, 0, 0], ["Fe", "1b", 0, 0, 0.5], ["Fe", "2g", 0, 0, 0.25], ["Pd", "1c", 0.5, 0.5, 0], ["Pd", "1d", 0.5, 0.5, 0.5], ["Pd", "2h", 0.5, 0.5, 0.252], ["Pd", "4i", 0, 0.5, 0.129], ["Pd", "4i", 0, 0.5, 0.3761]], "relaxed_in": "r²SCAN", "before_relaxation": {"source": "a calculated one from the Alexandria database", "space_group": "P4/mmm", "cell": {"a": 3.903, "c": 15.554}, "sites": [["Cr", "1a", 0, 0, 0], ["Fe", "1b", 0, 0, 0.5], ["Fe", "2g", 0, 0, 0.2496], ["Pd", "1c", 0.5, 0.5, 0], ["Pd", "1d", 0.5, 0.5, 0.5], ["Pd", "2h", 0.5, 0.5, 0.2513], ["Pd", "4i", 0, 0.5, 0.1275], ["Pd", "4i", 0, 0.5, 0.3758]]}}, "notes_on_the_results": {"notes": ["The formation energy is relative to antiferromagnetic bcc Cr, ferromagnetic bcc Fe and fcc Pd (ferromagnetic in r²SCAN, unlike the real metal; the moments lower that metal by about 10 meV per Pd atom)."]}, "run_times": {"relaxation_and_ground_state": ["The learned potential PET-OMat, first guess at the structure, which DFT may not use (16 atoms): 11 s on 4 vCPUs (AMD EPYC).", "r²SCAN single point, 2 runs (16 atoms, spin-polarised): 25 s (36 k-points) and 28 s (200 k-points, light settings) on 4 vCPUs.", "r²SCAN single point, 17 runs (spin-polarised): from 8 s (16 atoms, 243 k-points, light settings) to 61 s (32 atoms, 128 k-points, light settings) on 16 vCPUs, summing to 7.0 min.", "r²SCAN relaxation, 2 runs (16 atoms, 196 k-points, spin-polarised): 21 s (5 steps) and 36 s (4 steps) on 16 vCPUs.", "r²SCAN single point with band energies (16 atoms, 864 k-points, bands at 111 k-points, spin-polarised): 42 s on 16 vCPUs (AMD EPYC).", "Together these used 2.4 vCPU-hours."]}}